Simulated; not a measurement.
{"formula": "Sr2Bi2Ti2OF2", "space_group": "I4/mmm", "property": "vacancy", "of": {"defect": "F vacancy", "charge": 0}, "method": {"name": "r²SCAN supercell, relaxed in a fixed cell", "program": "dft", "known_error": "In 25 pure metals the vacancy's energy was 0.3 eV from the measured one on average and up to 1.1 eV off; no alloy or metallic compound was checked, and of magnetic compounds only two oxides, whose O vacancies were 0.3 and 0.9 eV too high."}, "notes": ["It is in an antiferromagnetic supercell of 72 atoms that repeats every 11.7 Å.", "In the compound the chemical potential of F is at most its element's, and wherever it is lower, the vacancy costs less by as much.", "The values leave out spin–orbit coupling.", "The remaining notes are on the crystal's structure and ground state.", "Without a U, r²SCAN can turn an insulating oxide or halide with moments into a metal.", "r²SCAN can give a metal moments that are too large, or that the real one lacks, and can choose the wrong order."], "caution": "The crystal's structure or ground state is in some doubt; see the notes after the results.", "values": {"formation_energy_with_its_atom_put_in_its_element_eV": 6.59, "the_same_with_no_atom_moved_eV": 6.63, "element_as": "F₂ molecules", "change_of_net_moment_muB": 0.3}, "structure": {"cell": {"a": 4.135, "c": 21.483}, "sites": [["Sr", "4e", 0, 0, 0.1856], ["Bi", "4e", 0, 0, 0.4022], ["Ti", "4c", 0, 0.5, 0], ["O", "2a", 0, 0, 0], ["F", "4d", 0, 0.5, 0.25]], "relaxed_in": "r²SCAN", "starting_structure": "a calculated one from the Materials Project"}, "ground_state": {"method": "r²SCAN", "program": "dft", "energy_above_hull_meV_per_atom": 0, "magnetic_order": "antiferromagnetic"}, "notes_on_the_results": {"notes": ["A magnetic order or a slight distortion makes its F atoms unlike, and this is the cheapest that was calculated.", "Relaxing moves the nearest atoms: 4 Sr by 0.19 Å outwards; 4 F by 0.11 Å inwards.", "A learned potential (PET-OMat) gave DFT its first guesses, and found no other low minimum by pushing the atoms around this vacancy. Also relaxed: another F, at the same energy (its largest move is Sr's 0.20 Å).", "The remaining notes are on the crystal's structure and ground state.", "In its magnetic order, a distortion strains the crystal by up to 0.8% and shifts atoms by up to 0.06 Å, which is averaged out in the structure that is given.", "Spin–orbit coupling takes the ground state's density of states at the Fermi level from 0.06 to 0.01 per eV per atom."]}, "run_times": {"this_property": ["The learned potential PET-OMat, relaxations of a supercell with a vacancy (71 atoms, 2 defect positions): 64 s on 16 vCPUs (AMD EPYC).", "r²SCAN relaxation in a fixed cell, 3 runs (18 k-points, spin-polarised): from 2.8 min to 4.5 min (both of those: 71 atoms, 4 steps) on 16 vCPUs (AMD EPYC), summing to 10 min.", "r²SCAN single point, 4 runs (spin-polarised): from 36 s (18 atoms, 72 k-points) to 3.0 min (71 atoms, 18 k-points) on 16 vCPUs (AMD EPYC), summing to 9.0 min.", "r²SCAN single point, 2 runs (71 atoms, 120 k-points, spin-polarised): 6.9 to 7.0 min each on 32 vCPUs (AMD EPYC).", "Together these used 13 vCPU-hours.", "Its runs, timed or not, include those on the perfect crystal, but not any shared ones behind its element's energy."]}}